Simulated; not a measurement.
{"formula": "ScF3", "space_group": "Pm-3m", "property": "phonon spectrum", "method": {"name": "harmonic phonons by finite displacements in r²SCAN", "program": "Our DFT code for the forces and phonopy 4.13 for the interpolation, with our own scripts for the force constants and sums", "known_error": "In our tests of r²SCAN, 11 of 136 crystals with a measured structure had an imaginary mode, and in 7 crystals whose lowest mode was at 20i to 73i cm⁻¹, VASP's lay within 9 cm⁻¹ of it."}, "notes": ["The LO–TO splitting is from Born charges and ε∞ found by perturbation theory in our DFT code with r²SCAN.", "The optical frequencies at Γ are without the shift of the longitudinal modes.", "The zone's boundary is listed only where a wave doubles the cell.", "A negative frequency is an imaginary one.", "Wavevectors q are in the reciprocal axes of the conventional cell.", "The remaining notes are on the crystal's structure and ground state.", "The gap of a halide in r²SCAN is typically 25 to 35% too narrow, by our tests."], "caution": "Some of these results are doubtful; see the notes after them.", "values": {"has_imaginary_modes": null, "highest_frequency_cm-1": 672, "optical_frequencies_at_gamma_cm-1": [134, 134, 134, 198, 198, 198, 467, 467, 467], "highest_longitudinal_frequency_at_gamma_cm-1": 672, "frequencies_at_zone_boundary_cm-1": {"R": [-16, -16, -16, 243, 243, 243, 393, 393, 393, 464, 464, 644], "M": [-15, 114, 157, 157, 167, 167, 248, 414, 414, 463, 465, 619], "X": [62, 62, 140, 168, 168, 176, 176, 176, 452, 465, 465, 587]}, "dispersion_cm-1": {"(ζ, 0, 0)": {"ζ = 0": [0, 0, 0, 134, 134, 134, 198, 198, 258, 467, 467, 672], "ζ = 1/8*": [27, 27, 95, 135, 137, 137, 198, 198, 275, 468, 468, 667], "ζ = 1/4": [47, 47, 137, 145, 145, 151, 192, 192, 334, 466, 466, 644], "ζ = 3/8*": [59, 59, 139, 158, 158, 171, 183, 183, 411, 465, 465, 609], "ζ = 1/2": [62, 62, 140, 168, 168, 176, 176, 176, 452, 465, 465, 587]}, "(ζ, ζ, 0)": {"ζ = 0": [0, 0, 0, 134, 134, 134, 198, 198, 258, 467, 467, 672], "ζ = 1/8*": [40, 88, 104, 129, 139, 147, 197, 221, 276, 468, 468, 667], "ζ = 1/4": [74, 98, 139, 145, 152, 186, 196, 297, 329, 465, 474, 650], "ζ = 3/8*": [55, 102, 153, 155, 163, 174, 235, 376, 388, 463, 472, 630], "ζ = 1/2": [-15, 114, 157, 157, 167, 167, 248, 414, 414, 463, 465, 619]}, "(ζ, ζ, ζ)": {"ζ = 0": [0, 0, 0, 134, 134, 134, 198, 198, 258, 467, 467, 672], "ζ = 1/8": [90, 90, 116, 124, 148, 148, 221, 221, 277, 469, 469, 668], "ζ = 1/4": [95, 101, 101, 194, 194, 196, 288, 288, 323, 473, 473, 658], "ζ = 3/8": [50, 59, 59, 230, 230, 233, 360, 360, 372, 470, 470, 649], "ζ = 1/2": [-16, -16, -16, 243, 243, 243, 393, 393, 393, 464, 464, 644]}}, "density_of_states": {"bin_width_cm-1": 40, "percent_of_modes": [1, 6, 13, 12, 13, 12, 4, 3, 3, 4, 4, 17, 0, 0, 0, 4, 4], "percent_imaginary": 0.2}, "mean_frequency_cm-1": null, "zero_point_energy_meV_per_atom": null, "vibrational_entropy_J_per_K_mol_atoms": null, "isochoric_heat_capacity_J_per_K_mol_atoms": null}, "structure": {"cell": {"a": 4.03}, "sites": [["Sc", "1a", 0, 0, 0], ["F", "3d", 0.5, 0, 0]], "relaxed_in": "r²SCAN", "starting_structure": "a calculated one from the Materials Project"}, "measured": ["The measured highest infrared-active phonon that isn't an LO mode is 520 cm⁻¹, by infrared absorption (Piskunov et al., Physical Review B, 2016).", "A measured frequency includes anharmonicity, which a harmonic one leaves out, and a mode that the measurement doesn't see can lie higher."], "ground_state": {"method": "r²SCAN", "program": "our DFT code", "energy_above_hull_meV_per_atom": 0, "magnetic_order": "none"}, "notes_on_the_results": {"notes": ["The force constants are from frozen waves at 14 distinct wavevectors, on a superlattice that is at least 22 Å across. One more wave was calculated, where the interpolation was imaginary. One further wave was calculated apart, and the interpolation doesn't use it.", "It isn't settled whether any mode is imaginary. The lowest calculated mode is 16i cm⁻¹ at q = (1/2, 1/2, 1/3). That mode's stiffness is within the calculation's noise of zero. It has 100% of its kinetic energy on F. F moves furthest.", "The sums over the modes don't count as values, since they need every mode to be real, which is in doubt. With every imaginary mode, which is 0.2% of all, taken as a real one of the same size, the sums over the zone give a mean frequency of 276 cm⁻¹, a zero-point energy of 51.4 meV per atom, and at 298 K an entropy of 25.6 and a heat capacity of 20.9 J/(K·mol of atoms). The lowest gap in the spectrum runs from 452 to 463 cm⁻¹.", "The dispersion's lines are in the reciprocal axes of the conventional cell, and run from Γ up to the wave that doubles the primitive cell. A point with * is interpolated, which is least sure for the lowest branches, and can make a real mode imaginary. At ζ = 0 the longitudinal modes have their shift for that direction. Here the interpolation may well make the lowest modes too soft.", "The remaining notes are on the crystal's structure and ground state.", "The crystal's relaxation began in space group R32 with 4 atoms in the primitive cell, and ended within 0.03 Å of the higher symmetry of space group Pm-3m."]}, "run_times": {"this_property": ["Our DFT code, r²SCAN single point, 36 runs: from 4 s (4 atoms, 192 k-points) to 40 s (32 atoms, 16 k-points) on 4 vCPUs (AMD EPYC), summing to 13 min.", "Our DFT code, r²SCAN single point, 2 runs (24 atoms, 32 k-points): 11 to 12 s each on 16 vCPUs (AMD EPYC).", "Our DFT code, r²SCAN DFPT permittivity and Born charges with their ground state (4 atoms, 128 k-points, further k-points of its own for the field's response): 8 s on 4 vCPUs (AMD EPYC).", "phonopy, phonon spectrum and thermal properties from given force constants (4 atoms): 2 s on 4 vCPUs (Intel Xeon).", "phonopy, phonon density of states from given force constants (4 atoms): 6 s on 4 vCPUs (Intel Xeon).", "phonopy, phonon dispersion from given force constants (4 atoms): 3 s on 4 vCPUs (Intel Xeon).", "Together these used 61 vCPU-minutes."]}}